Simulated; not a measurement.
{"title": "Co-reactant's ligand exchange, on α-cristobalite SiO₂(101) with 4.9 single silanols per nm²: first ZrCp(NMe₂)₃ binds at O–H and loses NMe₂ as HNMe₂; then H₂O replaces the grafted group's NMe₂ with OH, releasing HNMe₂ (twice); and in this step H₂O replaces the grafted group's Cp with OH, releasing CpH", "sort": "co-reactant's ligand exchange", "process": "Steps of this sort occur in a co-reactant's half-cycle of atomic layer deposition. These molecules and this surface are one of many combinations that were calculated for comparison, and need not be a working process.", "equation": "O–Zr(C₅H₅)(OH)₂* + H₂O → O–Zr(OH)₃* + CpH", "notation": "A star marks what is bound to the surface. The atoms before a grafted atom count the surface's hydrogens that its ligands have taken, and it may be bonded to more. Cp is cyclopentadienyl and NMe₂ is dimethylamido.", "surface": "α-cristobalite SiO₂(101) with 4.9 single silanols per nm², carrying the product of O–H* + ZrCp(NMe₂)₃ → O–Zr(C₅H₅)(NMe₂)₂* + HNMe₂, and then of O–Zr(C₅H₅)(NMe₂)₂* + H₂O → O–Zr(C₅H₅)(NMe₂)(OH)* + HNMe₂, and then of O–Zr(C₅H₅)(NMe₂)(OH)* + H₂O → O–Zr(C₅H₅)(OH)₂* + HNMe₂. Its Zr atom is bonded to one O of the face's own", "molecules": ["ZrCp(NMe₂)₃, (cyclopentadienyl)tris(dimethylamido)zirconium", "H₂O, water", "CpH, cyclopentadiene"], "series": [{"series": "on α-cristobalite SiO₂(101) with 4.9 single silanols per nm²: first M(C₅H₅)(NMe₂)₃ binds at O–H and loses NMe₂ as HNMe₂; then H₂O replaces the grafted group's NMe₂ with OH, releasing HNMe₂ (twice); and in this step H₂O replaces the grafted group's Cp with OH, releasing CpH", "what_changes": "the central atom M", "here": "Zr"}], "method": {"slab": "The slab was cut from the bulk crystal, with two sheets of tetrahedra. Its lowest layers are held at the bulk's places, and their cut bonds are capped with H. Its top was annealed with the learned potential PET-MAD-S 1.6, and r²SCAN+rVV10 then chose among several forms. The cell has r²SCAN+rVV10's own lattice constants. For this record DFT relaxed all but the 40 held atoms of the slab's 126 (ZrSi₃₂C₅H₂₂O₆₆), in a periodic cell of 12.86 by 12.86 Å at 99° (1.63 nm²) that is 27.5 Å high. Any DFT that went into making the slab beforehand, as for its lattice constants, was done in our DFT code, another plane-wave PAW code.", "dft": "Plane-wave PAW DFT in VASP 6.6.1, with a cutoff of 500 eV, the Γ point alone, Gaussian smearing of 0.01 eV and a dipole correction. Each gas is one molecule in a box, at the same cutoff. The PAW datasets are VASP's C_GW_new, H_GW, O_GW_new, Si and Zr_sv_GW, whose projectors are applied in real space on slabs. Structures were converged on r²SCAN+rVV10's own forces, to 0.03 eV/Å unless a doubt says otherwise, by our optimiser, in which a learned potential only chooses the next point. Each energy is then a single point from a fresh start, with its total moment held at a whole number. Where a closed shell on a slab had orbitals that polarise easily, or a narrow gap, a start with opposed moments was tried too, and a triplet if that won, if the gap was narrow or, in r²SCAN+rVV10, if one atom had filled and empty levels close together. A molecule with a small gap was tried at other total moments. Other methods began from r²SCAN+rVV10's moments, and on a slab kept an open shell's total. The lowest state is given, and that search can miss a lower one. The values in HSE06-D3(BJ), rev-vdW-DF2 and RPBE are such single points on r²SCAN+rVV10's structures, and not those methods' own minima or saddles. RPBE has no dispersion term, so can put a state that dispersion binds, as it does a large adsorbed molecule, far too high. Short launches in RPBE start each run, seed its spins, and print the charges of r²SCAN+rVV10's orbitals, which they then hold still. Their energies and forces, of which VASP can warn, aren't used.", "search": "Paths were searched with the potential PET-MAD (PET-MAD-S 1.6, learned from r²SCAN without spin), with D3(BJ) added. From 4 choices of reacting atoms it relaxed 220 poses with the bonds half made, tried to climb from 35 of them to saddles, and drove the bonds from 20 other starts, and found 24 paths, repeats included. The choices were of these sorts: at the grafted Zr, with the molecule's hydrogen going straight to the C₅H₅; at the grafted Zr, with the molecule's proton passed on by an OH bonded to one Si. A second learned potential made 161 further searches for saddles and relaxed 200 poses of the adsorbed gas. The path that is given began as the second potential's proposal. 8 of the lowest paths were then tried in DFT. The record gives one that runs downhill from the gas if there is one, and otherwise the lowest, preferring those without side reactions. Each saddle has a negative curvature in DFT, and was followed down on both sides. A lower path, or another reaction altogether, may exist. Any barrier between the gas and the path's start wasn't searched for in DFT.", "clusters": "A value “on a cluster” is the slab's in HSE06-D3(BJ), plus the named method's less HSE06-D3(BJ)'s on C5H14O5SiZr, which is cut from each structure around the reacting atoms, with H on its 4 cut bonds. A gas is its own cluster. Those runs are PySCF's, all-electron and scalar-relativistic (X2C), with density fitting and no counterpoise correction. The functionals are in x2c-TZVPPall with added diffuse functions, and the VV10 and rVV10 terms are evaluated on densities that were converged without them. Whatever the cluster leaves out, such as most of a molecule's binding by dispersion, stays the hybrid's. As a test of the cut, the change from r²SCAN+rVV10 to HSE06-D3(BJ) in the barrier differs by 0.03 eV between cluster and slab, or 3% of that value. In six other cases, ωB97M-V's values on a cluster lay a mean 0.07 eV (6%) from its values on the whole slab in our DFT code, mostly binding more, and 0.19 eV (25%) for one adsorption.", "zero_point_terms": "They are harmonic, from the vibrations of 14 atoms at and around the reacting bonds, with all the others held. Each is for r²SCAN+rVV10's own states, and needn't suit a method whose value is between others. DFT's are from central differences of 0.03 Å, which soften the turning of an X–H, so that a free H₂'s or HF's reads up to about 200i cm⁻¹. "}, "known_errors": ["This sort of step missed our check against measurements. Against 4 measured apparent activation energies, of silanes with silica's OH and of water with Al–CH₃, with zero-point terms added, r²SCAN+rVV10 was off by 0.27 eV on average (31% of their mean size), and too low in 2. On the same structures the error was 0.26 eV (30%) in HSE06-D3(BJ), 0.28 eV (33%) in rev-vdW-DF2, 0.48 eV (56%) in RPBE. Of 5 differences over 0.3 eV between those cases, r²SCAN+rVV10 had the right sign in 3, and was off by 0.45 eV (55%) on average. One reference was measured in supercritical CO₂, and one is our slope through two measured rates. No barrier of a metal precursor, or on a nitride, was checked. As a rough test of energies, one molecule's ligand exchanges in r²SCAN+rVV10 released this share of a whole cycle's measured heat, which includes the film's condensation: 72% for Al₂O₃. These checks, and any counts of repeated searches, are from calculations in our DFT code, another code. On our DFT code's structures for 81 cases, VASP's barriers and energies differed from that code's by a mean 0.016 eV in r²SCAN+rVV10 (1.4% of their mean size), by 0.009 eV or less in HSE06-D3(BJ) and RPBE (under 1%), and by 0.031 eV in rev-vdW-DF2 (3%). In the 38 quickest of 64 cases that were repeated whole, r²SCAN+rVV10's values differed by a median 0.013 eV (1%). But three of those searches ended with another path or site, and had values up to fourfold, or 1.5 eV, apart.", "In 97 random steps of this kind, searched with one potential, a second search with twice the tries found a path more than 0.1 eV lower, or one with no barrier, in 16, where barriers averaged 0.9 eV. Three slower ones hadn't ended, and neither search can find a mechanism that wasn't among its routes.", "In our DFT code, a finer k-mesh moved barriers and reaction energies by under 0.01 eV on average (under 1%), and by 0.17 eV at most.", "Energies are electronic ones, extrapolated to no smearing, with no zero-point, thermal or entropy terms and no spin–orbit coupling. They hold for this slab and coverage, and the slab's size wasn't varied for this case."], "doubts": ["Some of these results are doubtful; see the notes after them."], "reacting_bonds": {"site_and_mechanism": "at the grafted Zr, with the molecule's hydrogen going straight to the C₅H₅", "bonds_to_form": ["H128–C111", "Zr110–O127"], "bonds_to_break": ["O127–H128"], "bonds_free_to_break_or_stay": ["Zr110–C111", "Zr110–C112", "Zr110–C113", "Zr110–C114", "Zr110–C115"]}, "outcome": "One saddle was found on the path. The path's largest rise is from the adsorbed complex to the products apart.", "values": [{"quantity": "barrier", "definition": "The energy of the saddle less that of the adsorbed complex. The path itself starts 0.75 eV above the latter, and no barrier between those two was calculated.", "eV": {"r²SCAN+rVV10": 1.1, "HSE06-D3(BJ)": 1.19, "rev-vdW-DF2": 0.97, "RPBE": 0.79, "ωB97M-V on a cluster": 1.26}, "agreement": "The slab's 3 methods with dispersion span 0.22 eV, or 20% of r²SCAN+rVV10's value.", "zero_point_term_to_add_eV": {"r²SCAN+rVV10": -0.17}}, {"quantity": "saddle's energy from the gas", "definition": "The energy of the saddle less that of the reactants apart. It's negative where the saddle lies below the gas's level.", "eV": {"r²SCAN+rVV10": 0.27, "HSE06-D3(BJ)": 0.49, "rev-vdW-DF2": 0.29, "RPBE": 0.75, "ωB97M-V on a cluster": 0.51}, "agreement": "The slab's 3 methods with dispersion agree on the sign, and span 0.22 eV, or 81% of r²SCAN+rVV10's value. RPBE, without dispersion, has the same sign as r²SCAN+rVV10.", "zero_point_term_to_add_eV": {"r²SCAN+rVV10": -0.05}}, {"quantity": "reverse barrier", "definition": "The energy of the saddle less that of the path's end.", "eV": {"r²SCAN+rVV10": 0.52, "HSE06-D3(BJ)": 0.6, "rev-vdW-DF2": 0.51, "RPBE": 0.64, "ωB97M-V on a cluster": 0.73}, "agreement": "The slab's 3 methods with dispersion span 0.09 eV, or 17% of r²SCAN+rVV10's value.", "zero_point_term_to_add_eV": {"r²SCAN+rVV10": -0.11}}, {"quantity": "largest rise", "definition": "Each method's own largest rise from one state to a later one, between the reactants and the products, among the states that it calculated. In r²SCAN+rVV10 it's from the adsorbed complex to the products apart.", "eV": {"r²SCAN+rVV10": 1.17, "HSE06-D3(BJ)": 1.19, "rev-vdW-DF2": 0.97, "RPBE": 0.79, "ωB97M-V on a cluster": 1.26}, "agreement": "The slab's 3 methods with dispersion span 0.22 eV, or 19% of r²SCAN+rVV10's value.", "zero_point_term_to_add_eV": {"r²SCAN+rVV10": -0.11}}, {"quantity": "adsorption energy", "definition": "The energy of the adsorbed complex less that of the reactants apart. It's negative where the gas binds, before it reacts. Only places near the reacting sites were searched.", "eV": {"r²SCAN+rVV10": -0.83, "HSE06-D3(BJ)": -0.7, "rev-vdW-DF2": -0.68, "RPBE": -0.03, "ωB97M-V on a cluster": -0.75}, "agreement": "The slab's 3 methods with dispersion agree on the sign, and span 0.15 eV, or 18% of r²SCAN+rVV10's value.", "zero_point_term_to_add_eV": {"r²SCAN+rVV10": 0.12}}, {"quantity": "reaction energy", "definition": "The energy of the products apart less that of the reactants apart. It's negative where the step releases energy. The surface after was relaxed from this path's end, and may not be in its lowest form.", "eV": {"r²SCAN+rVV10": 0.34, "HSE06-D3(BJ)": 0.45, "rev-vdW-DF2": 0.28, "RPBE": -0.03, "ωB97M-V on a cluster": 0.35}, "agreement": "The slab's 3 methods with dispersion agree on the sign, and span 0.17 eV, or 50% of r²SCAN+rVV10's value.", "zero_point_term_to_add_eV": {"r²SCAN+rVV10": 0.01}}, {"quantity": "reaction energy to the lowest product found", "definition": "The same equation's energy, to the lowest product of a separate search over sites and conformers, which a learned potential proposed and DFT relaxed. No path to that product was calculated. This case's series take this value. Its route or site, before it relaxed: at the grafted Zr, with the molecule's proton passed on by an OH bonded to one Si. In it O100 is bonded to H128 and Si76; Zr110 is bonded to O121, O98, O124, O127 and O105; O127 is bonded to H129 and Zr110; H128 is bonded to O100.", "eV": {"r²SCAN+rVV10": 0.28, "HSE06-D3(BJ)": 0.35, "rev-vdW-DF2": 0.22, "RPBE": -0.11}, "agreement": "The slab's 3 methods with dispersion agree on the sign, and span 0.13 eV, or 46% of r²SCAN+rVV10's value. RPBE, without dispersion, has the opposite sign to r²SCAN+rVV10."}, {"quantity": "reaction energy before anything leaves", "definition": "The energy of the path's end less that of the reactants apart.", "eV": {"r²SCAN+rVV10": -0.25, "HSE06-D3(BJ)": -0.1, "rev-vdW-DF2": -0.22, "RPBE": 0.11, "ωB97M-V on a cluster": -0.22}, "agreement": "The slab's 3 methods with dispersion agree on the sign, and span 0.15 eV, or 60% of r²SCAN+rVV10's value. RPBE, without dispersion, has the opposite sign to r²SCAN+rVV10.", "zero_point_term_to_add_eV": {"r²SCAN+rVV10": 0.06}}, {"quantity": "desorption energy of what leaves", "definition": "The energy of the products apart less that of the path's end. It includes the surface's relaxation afterwards, and no barrier to it was searched for.", "eV": {"r²SCAN+rVV10": 0.59, "HSE06-D3(BJ)": 0.55, "rev-vdW-DF2": 0.5, "RPBE": -0.15, "ωB97M-V on a cluster": 0.57}, "agreement": "The slab's 3 methods with dispersion agree on the sign, and span 0.09 eV, or 15% of r²SCAN+rVV10's value. RPBE, without dispersion, has the opposite sign to r²SCAN+rVV10.", "zero_point_term_to_add_eV": {"r²SCAN+rVV10": -0.05}}], "rate_constants": {"about": "log₁₀ of rates in s⁻¹ over one saddle at one site, by harmonic transition-state theory. Each takes its method's energies, and r²SCAN+rVV10's quantum vibrations of the atoms that the zero-point terms cover, with those under 50 cm⁻¹ raised to that. The spread is that of the methods with dispersion. It isn't the whole error, since tunnelling, other paths, anharmonic motion and the other atoms' entropy are left out. None is given where a barrier is too low for the theory, or from a molecule that the method binds by under 3kT. They haven't been checked against measurements, and aren't rates of growth or etching.", "tables": [{"of": "From the gas over the saddle. It's for a free site and an ideal gas at 1 Torr, and holds while adsorbed molecules mostly desorb again. None is given where they would mostly fill the site.", "rates": [{"celsius": 100, "log10_per_second": {"r²SCAN+rVV10": -0.6, "HSE06-D3(BJ)": -3.6, "rev-vdW-DF2": -0.9, "RPBE": -7.1, "ωB97M-V on a cluster": -3.8}, "spread_in_decades": 3.2}, {"celsius": 200, "log10_per_second": {"r²SCAN+rVV10": 0.0, "HSE06-D3(BJ)": -2.4, "rev-vdW-DF2": -0.3, "RPBE": -5.2, "ωB97M-V on a cluster": -2.6}, "spread_in_decades": 2.6}, {"celsius": 300, "log10_per_second": {"r²SCAN+rVV10": 0.4, "HSE06-D3(BJ)": -1.6, "rev-vdW-DF2": 0.1, "RPBE": -3.9, "ωB97M-V on a cluster": -1.8}, "spread_in_decades": 2.2}, {"celsius": 400, "log10_per_second": {"r²SCAN+rVV10": 0.6, "HSE06-D3(BJ)": -1.0, "rev-vdW-DF2": 0.5, "RPBE": -3.0, "ωB97M-V on a cluster": -1.2}, "spread_in_decades": 1.8}]}, {"of": "From the adsorbed complex over the saddle. The molecule can desorb instead, so this doesn't rank gases by how readily they react.", "rates": [{"celsius": 100, "log10_per_second": {"r²SCAN+rVV10": 0.2, "HSE06-D3(BJ)": -1.0, "rev-vdW-DF2": 1.9, "RPBE": null, "ωB97M-V on a cluster": -2.0}, "spread_in_decades": 3.9}, {"celsius": 200, "log10_per_second": {"r²SCAN+rVV10": 2.9, "HSE06-D3(BJ)": 2.0, "rev-vdW-DF2": 4.3, "RPBE": null, "ωB97M-V on a cluster": 1.2}, "spread_in_decades": 3.1}, {"celsius": 300, "log10_per_second": {"r²SCAN+rVV10": 4.7, "HSE06-D3(BJ)": 3.9, "rev-vdW-DF2": 5.8, "RPBE": null, "ωB97M-V on a cluster": 3.3}, "spread_in_decades": 2.5}, {"celsius": 400, "log10_per_second": {"r²SCAN+rVV10": 5.9, "HSE06-D3(BJ)": 5.3, "rev-vdW-DF2": 6.9, "RPBE": null, "ωB97M-V on a cluster": 4.7}, "spread_in_decades": 2.2}]}, {"of": "Backwards from the path's end over the saddle. The molecule can desorb instead, so this doesn't rank gases by how readily they react.", "rates": [{"celsius": 100, "log10_per_second": {"r²SCAN+rVV10": 6.6, "HSE06-D3(BJ)": 5.6, "rev-vdW-DF2": 6.7, "RPBE": null, "ωB97M-V on a cluster": 3.8}, "spread_in_decades": 2.9}, {"celsius": 200, "log10_per_second": {"r²SCAN+rVV10": 7.8, "HSE06-D3(BJ)": 6.9, "rev-vdW-DF2": 7.8, "RPBE": null, "ωB97M-V on a cluster": 5.6}, "spread_in_decades": 2.2}, {"celsius": 300, "log10_per_second": {"r²SCAN+rVV10": 8.5, "HSE06-D3(BJ)": 7.8, "rev-vdW-DF2": 8.6, "RPBE": null, "ωB97M-V on a cluster": 6.7}, "spread_in_decades": 1.9}, {"celsius": 400, "log10_per_second": {"r²SCAN+rVV10": 9.1, "HSE06-D3(BJ)": 8.5, "rev-vdW-DF2": 9.1, "RPBE": null, "ωB97M-V on a cluster": 7.5}, "spread_in_decades": 1.6}]}]}, "notes": ["HSE06-D3(BJ)'s exact exchange is on VASP's coarser grid (PRECFOCK = Fast). "], "states": {"about": "All of these are r²SCAN+rVV10's, unless a key names another method. An atom's number is its place in the cell, and a bonded neighbour is any atom within about 1.3 times the sum of the covalent radii, which at a saddle can be a mere contact. Energies count from the surface before the step, with any arriving gas far away. An imaginary wavenumber is from DFT's curvature along a direction that the optimiser's model gave, so its size is roughly a lower limit. Stiff vibrations are the harmonic ones above 1300 cm⁻¹, of the atoms around the reacting bonds alone. A slab's gap and edges are those of the whole thin slab at its k-points, surface states and underside included, so they aren't the material's own. Where a molecule has no bound empty level, its LUMO is a state of its box. The dipole is the whole cell's, and is positive where its positive end is on top. Bader's charges are from VASP's smooth valence density, in basins that critic2 found, and in tests lay up to 0.23 e from those of our DFT code (about 6% of Si's, and 10% of H's). Bader's charges are left out where their basins were doubtful, and on a slab with covalent bonds between like atoms, where their signs can mislead. Hirshfeld's are on another scale, and are usually several times smaller. ", "in_order": [{"state": "the surface before the step", "is": "a minimum", "lengths_Å": {"Zr110–C111": 2.54, "Zr110–C112": 2.54, "Zr110–C113": 2.53, "Zr110–C114": 2.54, "Zr110–C115": 2.54}, "bonded_neighbours_Å": {"Zr110": "O121 1.95, O98 1.96, O124 2.00, C113 2.53, C111 2.54, C114 2.54, C115 2.54, C112 2.54"}, "hirshfeld_charges_e": {"C111": -0.09, "C112": -0.09, "C113": -0.09, "C114": -0.09, "C115": -0.08}, "gap_eV": {"r²SCAN+rVV10": 4.91, "HSE06-D3(BJ)": 5.79}, "band_edges_from_the_vacuum_eV": {"r²SCAN+rVV10": {"highest_filled": -6.55, "lowest_empty": -1.64}, "HSE06-D3(BJ)": {"highest_filled": -7.05, "lowest_empty": -1.26}}, "dipole_e_Å": 0.28}, {"state": "the arriving gas", "is": "a molecule of H₂O", "lengths_Å": {"O127–H128": 0.96}, "stiff_vibrations_per_cm": [1629, 3778, 3882], "bonded_neighbours_Å": {"O127": "H128 0.96, H129 0.96", "H128": "O127 0.96"}, "bader_charges_e": {"O127": -1.25, "H128": 0.62}, "hirshfeld_charges_e": {"O127": -0.31, "H128": 0.15}, "homo_lumo_gap_eV": {"r²SCAN+rVV10": 7.19, "HSE06-D3(BJ)": 7.95}}, {"state": "the adsorbed complex", "is": "a minimum off the path, the lowest that was found with the gas whole, which may lie at another site", "energy_eV": -0.83, "lengths_Å": {"O127–H128": 0.97, "O127–Zr110": 2.34, "H129–O105": 1.71}, "bonded_neighbours_Å": {"O105": "H125 0.99, Si82 1.62", "Zr110": "O98 1.96, O124 2.03, O121 2.04, O127 2.34, C111 2.53, C112 2.53, C115 2.60, C113 2.60, C114 2.66", "O127": "H128 0.97, H129 0.99, Zr110 2.34", "H128": "O127 0.97", "H129": "O127 0.99"}, "hirshfeld_charges_e": {"O105": -0.27, "O127": -0.26, "H128": 0.15, "H129": 0.12}, "gap_eV": {"r²SCAN+rVV10": 4.48, "HSE06-D3(BJ)": 5.36}, "dipole_e_Å": 0.32}, {"state": "the path's start", "is": "a minimum", "energy_eV": -0.09, "lengths_Å": {"H128–C111": 1.94, "Zr110–O127": 2.22, "O127–H128": 1.0, "Zr110–C111": 3.92, "Zr110–C112": 3.12, "Zr110–C113": 2.58, "Zr110–C114": 3.33, "Zr110–C115": 4.03}, "other_bonds_since_the_reactants": "O104–Zr110 formed"}, {"state": "the saddle", "is": "a saddle", "energy_eV": 0.27, "lengths_Å": {"H128–C111": 1.33, "Zr110–O127": 2.07, "O127–H128": 1.32, "Zr110–C111": 3.75, "Zr110–C112": 3.16, "Zr110–C113": 2.9, "Zr110–C114": 3.54, "Zr110–C115": 4.01}, "angles_deg": {"O127–H128–C111": 166, "Zr110–C111–H128": 39, "H128–O127–Zr110": 112, "C111–Zr110–O127": 42, "C112–Zr110–O127": 62, "C113–Zr110–O127": 79, "C114–Zr110–O127": 69, "C115–Zr110–O127": 50}, "imaginary_wavenumber_per_cm": 914, "bonded_neighbours_Å": {"Zr110": "O124 1.91, O98 1.98, O121 2.03, O127 2.07, O104 2.46", "C114": "H119 1.09, C115 1.38, C113 1.44", "O127": "H129 0.97, Zr110 2.07", "H128": "C111 1.33"}, "hirshfeld_charges_e": {"C111": -0.1, "C112": -0.05, "C113": -0.1, "C114": -0.08, "C115": -0.06, "O127": -0.32, "H128": 0.07}, "gap_eV": {"r²SCAN+rVV10": 4.17, "HSE06-D3(BJ)": 4.98}, "dipole_e_Å": 0.02, "other_bonds_since_the_reactants": "O104–Zr110 formed"}, {"state": "the path's end", "is": "a minimum", "energy_eV": -0.25, "lengths_Å": {"H128–C111": 1.1, "Zr110–O127": 1.95, "O127–H128": 2.43, "Zr110–C111": 4.0, "Zr110–C112": 3.27, "Zr110–C113": 3.32, "Zr110–C114": 4.03, "Zr110–C115": 4.36}, "bonded_neighbours_Å": {"Zr110": "O127 1.95, O124 1.95, O98 1.99, O121 2.05, O104 2.49", "C111": "H128 1.10, H116 1.10, C112 1.49, C115 1.50", "O127": "H129 0.97, Zr110 1.95", "H128": "C111 1.10"}, "hirshfeld_charges_e": {"C111": -0.07, "C112": -0.04, "C113": -0.05, "C114": -0.04, "C115": -0.03, "O127": -0.41, "H128": 0.06}, "gap_eV": {"r²SCAN+rVV10": 4.19, "HSE06-D3(BJ)": 5.07}, "dipole_e_Å": 0.26, "other_bonds_since_the_reactants": "O104–Zr110 formed"}, {"state": "the surface after the step", "is": "a minimum", "lengths_Å": {"Zr110–O127": 1.96}, "stiff_vibrations_per_cm": [3722], "bonded_neighbours_Å": {"Zr110": "O124 1.94, O127 1.96, O98 1.98, O121 2.02, O104 2.52", "O127": "H129 0.97, Zr110 1.96"}, "bader_charges_e": {"Zr110": 2.66, "O127": -1.34}, "hirshfeld_charges_e": {"O127": -0.43}, "gap_eV": {"r²SCAN+rVV10": 6.02, "HSE06-D3(BJ)": 7.09}, "band_edges_from_the_vacuum_eV": {"r²SCAN+rVV10": {"highest_filled": -7.62, "lowest_empty": -1.6}, "HSE06-D3(BJ)": {"highest_filled": -8.52, "lowest_empty": -1.43}}, "dipole_e_Å": -0.06, "other_bonds_since_the_reactants": "O104–Zr110 formed"}, {"state": "the leaving gas", "is": "a molecule of C₅H₆", "lengths_Å": {"H128–C111": 1.1}, "bonded_neighbours_Å": {"C111": "H128 1.10, H116 1.10, C112 1.50, C115 1.50", "H128": "C111 1.10"}, "hirshfeld_charges_e": {"C111": -0.07, "C112": -0.05, "C113": -0.06, "C114": -0.06, "C115": -0.05, "H128": 0.06}, "homo_lumo_gap_eV": {"r²SCAN+rVV10": 4.15, "HSE06-D3(BJ)": 4.99}}]}, "structures": {"about": "Positions in Å of the reacting groups and the atoms that hold them, with the vacuum along +z. The slab is periodic in its plane, so two bonded atoms may be printed a cell apart. The minima and saddles are r²SCAN+rVV10's.", "the path's start": "Zr110 2.66 11.58 15.54; C111 5.14 9.43 17.70; C112 4.16 10.39 18.00; C113 4.50 11.60 17.35; C114 5.78 11.39 16.72; C115 6.14 10.06 16.91; H116 5.15 8.40 18.04; H117 3.28 10.23 18.61; H118 4.10 12.58 17.62; H119 6.40 12.17 16.28; H120 7.04 9.59 16.54; O127 3.33 9.46 15.42; H128 3.87 9.27 16.23; H129 3.83 9.05 14.68", "the saddle": "Zr110 2.61 11.48 15.50; C111 5.10 9.60 17.58; C112 4.24 10.65 18.08; C113 4.66 11.85 17.52; C114 5.89 11.61 16.81; C115 6.18 10.26 16.87; H116 5.19 8.62 18.04; H117 3.35 10.50 18.68; H118 4.22 12.82 17.71; H119 6.50 12.37 16.34; H120 7.03 9.77 16.42; O127 3.45 9.59 15.54; H128 4.28 9.43 16.55; H129 3.88 9.11 14.80", "the path's end": "Zr110 2.57 11.38 15.44; C111 5.59 9.85 17.56; C112 4.70 11.00 17.89; C113 5.20 12.12 17.33; C114 6.42 11.79 16.59; C115 6.65 10.46 16.69; H116 6.03 9.41 18.47; H117 3.82 10.93 18.52; H118 4.79 13.12 17.43; H119 7.03 12.50 16.06; H120 7.48 9.91 16.26; O127 3.38 9.61 15.39; H128 5.04 9.03 17.07; H129 3.99 9.06 14.89"}, "notes_on_the_results": {"doubts": ["The path's start lies 0.75 eV above the adsorbed complex. No path up to it was converged, so a higher saddle may lie there. Or a much easier way may start from that complex.", "Another proposed path, which might be lower, came to nothing in DFT. Its hardest step came after the ligand was freed.", "The path starts where Zr110–C111, Zr110–C114 and Zr110–C115 parted already. No path up to there was converged, so a higher saddle may come first."]}, "run_times": ["search for the lowest product with the learned potential PET-MAD and D3(BJ), 4 runs (129 to 150 atoms): 496 to 1,082 s each on 16 vCPUs (AMD EPYC).", "first guesses at the step's saddles with the learned potential PET-MAD and D3(BJ), 4 runs (129 to 150 atoms): 639 to 862 s each on 16 vCPUs (AMD EPYC).", "relaxations with a learned potential, and not DFT, 5 runs (118 to 140 atoms): 21 to 53 s each on one shared H100.", "checks of the proposed structures with the learned potential PET-MAD and D3(BJ), 5 runs (129 to 150 atoms): 73 to 417 s each on 8 vCPUs (AMD EPYC, Intel Xeon).", "search for the step's paths with the learned potential PET-MAD and D3(BJ) (129 atoms): 10,094 s on 16 vCPUs (AMD EPYC).", "searches for saddles and their ends with a learned potential, and not DFT, 3 runs (129 atoms): 29 to 549 s each on one shared H100.", "single points of a molecule or a capped cluster in HSE06-D3(BJ), ωB97M-V, r²SCAN+rVV10, in a triple-zeta basis, in PySCF, 4 runs (23 to 26 atoms): 202 to 232 s each on 16 vCPUs (AMD EPYC, Intel Xeon).", "single points of a molecule or a capped cluster in HSE06-D3(BJ), ωB97M-V, r²SCAN+rVV10, in a triple-zeta basis, in PySCF, 3 runs (3 to 15 atoms): 15 to 108 s each on 8 vCPUs (AMD EPYC)."]}